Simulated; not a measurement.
{"formula": "NaMn2Al5O12", "space_group": "Pbam", "property": "a calculation that gave no result", "of": {"calculation": "magnetocrystalline anisotropy", "settings": {"functional": "r2SCAN", "self-consistent": false}}, "method": {"name": "magnetocrystalline anisotropy, for the crystal as relaxed in r²SCAN+U (U = 1.7 eV on Mn)", "program": "dft"}, "notes": ["The remaining notes are on the crystal's structure and ground state.", "In our tests on oxides, the gap in r²SCAN with a U missed measured ones by 0.5 eV on average, and was about as often too wide as too narrow.", "r²SCAN+U can choose the wrong magnetic order, or give one to a crystal that really has none."], "structure": {"cell": {"a": 8.945, "b": 15.137, "c": 2.899}, "sites": [["Na", "2a", 0, 0, 0], ["Mn", "4g", 0.2245, 0.3522, 0], ["Al", "2d", 0, 0.5, 0.5], ["Al", "4g", 0.2012, 0.6434, 0], ["Al", "4h", 0.001, 0.8012, 0.5], ["O", "4g", 0.1014, 0.147, 0], ["O", "4g", 0.1008, 0.4458, 0], ["O", "4g", 0.1243, 0.7535, 0], ["O", "4h", 0.1256, 0.2965, 0.5], ["O", "4h", 0.1465, 0.5912, 0.5], ["O", "4h", 0.1488, 0.894, 0.5]], "relaxed_in": "r²SCAN+U (U = 1.7 eV on Mn)", "starting_structure": "a guess, made by putting other elements into another crystal's structure, and relaxing or resizing it with learned potentials"}, "ground_state": {"method": "r²SCAN+U", "program": "dft", "energy_above_hull_meV_per_atom": 0, "magnetic_order": "antiferromagnetic"}, "notes_on_the_results": {"notes": ["The anisotropy is not settled, since the spins' response to spin–orbit coupling comes out unstable. An unstable response may be the method's fault, or the calculated collinear order may be no minimum."]}, "run_times": {"this_calculation": ["r²SCAN single point with force-theorem magnetic anisotropy, stopped by an error, 3 runs (40 atoms, 24 k-points, spin-polarised): 2.3 to 2.6 min each on 16 vCPUs (Intel Xeon), summing to 7.4 min."]}}